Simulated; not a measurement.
{"series": "on β-Si₃N₄(0001) with 6.0 NH₂ and 6.0 NH per nm²: TiL₄ binds at N–H and loses L as HL", "what_changes": "the ligand L", "about": "These values are gathered from the members' own records, and the series may have further members that aren't given here. A pair of members is compared in the methods that have both. The methods disagree on it if two put it in opposite orders, each by more than any stated margin, and it's otherwise too close to tell if one is within that margin. Signs are counted likewise. A percentage is null where the mean size is within the margin. Agreement between methods doesn't show that they're right.", "quantities": [{"quantity": "the barrier from the lowest earlier minimum on the surface to the saddle, in eV", "methods_and_checks": ["Plane-wave PAW DFT on slabs in the DFT code, with no zero-point terms. A learned potential proposed the structures, r²SCAN+rVV10 converged them, and any other method is a single point on those. This sort of step missed our check against measurements. Against 4 measured apparent activation energies, of silanes with silica's OH and of water with Al–CH₃, with zero-point terms added, r²SCAN+rVV10 was off by 0.27 eV on average (31% of their mean size), and too low in 2. On the same structures the error was 0.26 eV (30%) in HSE06-D3(BJ), 0.28 eV (33%) in rev-vdW-DF2, 0.48 eV (56%) in RPBE. Of 5 differences over 0.3 eV between those cases, r²SCAN+rVV10 had the right sign in 3, and was off by 0.45 eV (55%) on average. One reference was measured in supercritical CO₂, and one is our slope through two measured rates. No barrier of a metal precursor, or on a nitride, was checked. As a rough test of energies, one molecule's ligand exchanges in r²SCAN+rVV10 released this share of a whole cycle's measured heat, which includes the film's condensation: 72% for Al₂O₃. RPBE has no dispersion term, so can put a state that dispersion binds, as it does a large adsorbed molecule, far too high. The methods' agreement is therefore also counted without it."], "members": [{"member": "NMe₂", "note": "Its own record lists a doubt.", "r²SCAN+rVV10": 1.2, "HSE06-D3(BJ)": 1.24, "rev-vdW-DF2": 1.23, "RPBE": 1.85, "ωB97M-V": 1.36}, {"member": "OiPr", "r²SCAN+rVV10": 0.77, "HSE06-D3(BJ)": 0.78, "rev-vdW-DF2": 0.75, "RPBE": 1.1, "ωB97M-V": 0.86}], "agreement": {"margin": 0.03, "all methods but RPBE": {"on_each_member's_sign": {"agree": 2, "disagree": 0}, "on_each_pair's_order": {"agree": 1, "disagree": 0}}, "all methods": {"on_each_member's_sign": {"agree": 2, "disagree": 0}, "on_each_pair's_order": {"agree": 1, "disagree": 0}}, "HSE06-D3(BJ) against r²SCAN+rVV10": {"on_each_member's_sign": {"agree": 2, "disagree": 0}, "on_each_pair's_order": {"agree": 1, "disagree": 0}, "mean_difference": 0.025, "mean_absolute_difference_as_percent_of_the_mean_size": 2.5, "mean_absolute_difference_in_changes_between_members_as_percent_of_their_mean_size": 7.0}, "rev-vdW-DF2 against r²SCAN+rVV10": {"on_each_member's_sign": {"agree": 2, "disagree": 0}, "on_each_pair's_order": {"agree": 1, "disagree": 0}, "mean_difference": 0.005, "mean_absolute_difference_as_percent_of_the_mean_size": 2.5, "mean_absolute_difference_in_changes_between_members_as_percent_of_their_mean_size": 11.6}, "ωB97M-V against r²SCAN+rVV10": {"on_each_member's_sign": {"agree": 2, "disagree": 0}, "on_each_pair's_order": {"agree": 1, "disagree": 0}, "mean_difference": 0.125, "mean_absolute_difference_as_percent_of_the_mean_size": 12.7, "mean_absolute_difference_in_changes_between_members_as_percent_of_their_mean_size": 16.3}, "RPBE against r²SCAN+rVV10": {"on_each_member's_sign": {"agree": 2, "disagree": 0}, "on_each_pair's_order": {"agree": 1, "disagree": 0}, "mean_difference": 0.49, "mean_absolute_difference_as_percent_of_the_mean_size": 49.7, "mean_absolute_difference_in_changes_between_members_as_percent_of_their_mean_size": 74.4}}}, {"quantity": "the largest rise on the whole way from the reactants to the products, any desorption included, in eV", "methods_and_checks": ["Plane-wave PAW DFT on slabs in the DFT code, with no zero-point terms. A learned potential proposed the structures, r²SCAN+rVV10 converged them, and any other method is a single point on those. This sort of step missed our check against measurements. Against 4 measured apparent activation energies, of silanes with silica's OH and of water with Al–CH₃, with zero-point terms added, r²SCAN+rVV10 was off by 0.27 eV on average (31% of their mean size), and too low in 2. On the same structures the error was 0.26 eV (30%) in HSE06-D3(BJ), 0.28 eV (33%) in rev-vdW-DF2, 0.48 eV (56%) in RPBE. Of 5 differences over 0.3 eV between those cases, r²SCAN+rVV10 had the right sign in 3, and was off by 0.45 eV (55%) on average. One reference was measured in supercritical CO₂, and one is our slope through two measured rates. No barrier of a metal precursor, or on a nitride, was checked. As a rough test of energies, one molecule's ligand exchanges in r²SCAN+rVV10 released this share of a whole cycle's measured heat, which includes the film's condensation: 72% for Al₂O₃. RPBE has no dispersion term, so can put a state that dispersion binds, as it does a large adsorbed molecule, far too high. The methods' agreement is therefore also counted without it."], "members": [{"member": "NMe₂", "note": "Its own record lists a doubt.", "r²SCAN+rVV10": 1.2, "HSE06-D3(BJ)": 1.24, "rev-vdW-DF2": 1.23, "RPBE": 2.44, "ωB97M-V": 1.36}, {"member": "OiPr", "r²SCAN+rVV10": 1.12, "HSE06-D3(BJ)": 0.92, "rev-vdW-DF2": 0.94, "RPBE": 2.04, "ωB97M-V": 1.1}], "agreement": {"margin": 0.03, "all methods but RPBE": {"on_each_member's_sign": {"agree": 2, "disagree": 0}, "on_each_pair's_order": {"agree": 1, "disagree": 0}}, "all methods": {"on_each_member's_sign": {"agree": 2, "disagree": 0}, "on_each_pair's_order": {"agree": 1, "disagree": 0}}, "HSE06-D3(BJ) against r²SCAN+rVV10": {"on_each_member's_sign": {"agree": 2, "disagree": 0}, "on_each_pair's_order": {"agree": 1, "disagree": 0}, "mean_difference": -0.08, "mean_absolute_difference_as_percent_of_the_mean_size": 10.3, "mean_absolute_difference_in_changes_between_members_as_percent_of_their_mean_size": 300.0}, "rev-vdW-DF2 against r²SCAN+rVV10": {"on_each_member's_sign": {"agree": 2, "disagree": 0}, "on_each_pair's_order": {"agree": 1, "disagree": 0}, "mean_difference": -0.075, "mean_absolute_difference_as_percent_of_the_mean_size": 9.1, "mean_absolute_difference_in_changes_between_members_as_percent_of_their_mean_size": 262.5}, "ωB97M-V against r²SCAN+rVV10": {"on_each_member's_sign": {"agree": 2, "disagree": 0}, "on_each_pair's_order": {"agree": 1, "disagree": 0}, "mean_difference": 0.07, "mean_absolute_difference_as_percent_of_the_mean_size": 7.8, "mean_absolute_difference_in_changes_between_members_as_percent_of_their_mean_size": 225.0}, "RPBE against r²SCAN+rVV10": {"on_each_member's_sign": {"agree": 2, "disagree": 0}, "on_each_pair's_order": {"agree": 1, "disagree": 0}, "mean_difference": 1.08, "mean_absolute_difference_as_percent_of_the_mean_size": 93.1, "mean_absolute_difference_in_changes_between_members_as_percent_of_their_mean_size": 400.0}}}, {"quantity": "the saddle's energy from the gas, in eV", "methods_and_checks": ["Plane-wave PAW DFT on slabs in the DFT code, with no zero-point terms. A learned potential proposed the structures, r²SCAN+rVV10 converged them, and any other method is a single point on those. This sort of step missed our check against measurements. Against 4 measured apparent activation energies, of silanes with silica's OH and of water with Al–CH₃, with zero-point terms added, r²SCAN+rVV10 was off by 0.27 eV on average (31% of their mean size), and too low in 2. On the same structures the error was 0.26 eV (30%) in HSE06-D3(BJ), 0.28 eV (33%) in rev-vdW-DF2, 0.48 eV (56%) in RPBE. Of 5 differences over 0.3 eV between those cases, r²SCAN+rVV10 had the right sign in 3, and was off by 0.45 eV (55%) on average. One reference was measured in supercritical CO₂, and one is our slope through two measured rates. No barrier of a metal precursor, or on a nitride, was checked. As a rough test of energies, one molecule's ligand exchanges in r²SCAN+rVV10 released this share of a whole cycle's measured heat, which includes the film's condensation: 72% for Al₂O₃. RPBE has no dispersion term, so can put a state that dispersion binds, as it does a large adsorbed molecule, far too high. The methods' agreement is therefore also counted without it."], "members": [{"member": "NMe₂", "note": "Its own record lists a doubt.", "r²SCAN+rVV10": 0.33, "HSE06-D3(BJ)": 0.36, "rev-vdW-DF2": 0.51, "RPBE": 2.44, "ωB97M-V": 0.45}, {"member": "OiPr", "r²SCAN+rVV10": -0.3, "HSE06-D3(BJ)": -0.29, "rev-vdW-DF2": -0.07, "RPBE": 2.04, "ωB97M-V": -0.29}], "agreement": {"margin": 0.03, "all methods but RPBE": {"on_each_member's_sign": {"agree": 2, "disagree": 0}, "on_each_pair's_order": {"agree": 1, "disagree": 0}}, "all methods": {"on_each_member's_sign": {"agree": 1, "disagree": 1}, "on_each_pair's_order": {"agree": 1, "disagree": 0}}, "HSE06-D3(BJ) against r²SCAN+rVV10": {"on_each_member's_sign": {"agree": 2, "disagree": 0}, "on_each_pair's_order": {"agree": 1, "disagree": 0}, "mean_difference": 0.02, "mean_absolute_difference_as_percent_of_the_mean_size": 6.3, "mean_absolute_difference_in_changes_between_members_as_percent_of_their_mean_size": 3.2}, "rev-vdW-DF2 against r²SCAN+rVV10": {"on_each_member's_sign": {"agree": 2, "disagree": 0}, "on_each_pair's_order": {"agree": 1, "disagree": 0}, "mean_difference": 0.205, "mean_absolute_difference_as_percent_of_the_mean_size": 65.1, "mean_absolute_difference_in_changes_between_members_as_percent_of_their_mean_size": 7.9}, "ωB97M-V against r²SCAN+rVV10": {"on_each_member's_sign": {"agree": 2, "disagree": 0}, "on_each_pair's_order": {"agree": 1, "disagree": 0}, "mean_difference": 0.065, "mean_absolute_difference_as_percent_of_the_mean_size": 20.6, "mean_absolute_difference_in_changes_between_members_as_percent_of_their_mean_size": 17.5}, "RPBE against r²SCAN+rVV10": {"on_each_member's_sign": {"agree": 1, "disagree": 1}, "on_each_pair's_order": {"agree": 1, "disagree": 0}, "mean_difference": 2.22, "mean_absolute_difference_as_percent_of_the_mean_size": 706.3, "mean_absolute_difference_in_changes_between_members_as_percent_of_their_mean_size": 36.5}}}, {"quantity": "the adsorption energy, in eV", "methods_and_checks": ["Plane-wave PAW DFT on slabs in the DFT code, with no zero-point terms. A learned potential proposed the structures, r²SCAN+rVV10 converged them, and any other method is a single point on those. This sort of step missed our check against measurements. Against 4 measured apparent activation energies, of silanes with silica's OH and of water with Al–CH₃, with zero-point terms added, r²SCAN+rVV10 was off by 0.27 eV on average (31% of their mean size), and too low in 2. On the same structures the error was 0.26 eV (30%) in HSE06-D3(BJ), 0.28 eV (33%) in rev-vdW-DF2, 0.48 eV (56%) in RPBE. Of 5 differences over 0.3 eV between those cases, r²SCAN+rVV10 had the right sign in 3, and was off by 0.45 eV (55%) on average. One reference was measured in supercritical CO₂, and one is our slope through two measured rates. No barrier of a metal precursor, or on a nitride, was checked. As a rough test of energies, one molecule's ligand exchanges in r²SCAN+rVV10 released this share of a whole cycle's measured heat, which includes the film's condensation: 72% for Al₂O₃. RPBE has no dispersion term, so can put a state that dispersion binds, as it does a large adsorbed molecule, far too high. The methods' agreement is therefore also counted without it."], "members": [{"member": "NMe₂", "note": "Its own record lists a doubt.", "r²SCAN+rVV10": -0.87, "HSE06-D3(BJ)": -0.89, "rev-vdW-DF2": -0.71, "RPBE": 0.59, "ωB97M-V": -0.91}, {"member": "OiPr", "r²SCAN+rVV10": -1.07, "HSE06-D3(BJ)": -1.08, "rev-vdW-DF2": -0.82, "RPBE": 0.95, "ωB97M-V": -1.15}], "agreement": {"margin": 0.03, "all methods but RPBE": {"on_each_member's_sign": {"agree": 2, "disagree": 0}, "on_each_pair's_order": {"agree": 1, "disagree": 0}}, "all methods": {"on_each_member's_sign": {"agree": 0, "disagree": 2}, "on_each_pair's_order": {"agree": 0, "disagree": 1}}, "HSE06-D3(BJ) against r²SCAN+rVV10": {"on_each_member's_sign": {"agree": 2, "disagree": 0}, "on_each_pair's_order": {"agree": 1, "disagree": 0}, "mean_difference": -0.015, "mean_absolute_difference_as_percent_of_the_mean_size": 1.5, "mean_absolute_difference_in_changes_between_members_as_percent_of_their_mean_size": 5.0}, "rev-vdW-DF2 against r²SCAN+rVV10": {"on_each_member's_sign": {"agree": 2, "disagree": 0}, "on_each_pair's_order": {"agree": 1, "disagree": 0}, "mean_difference": 0.205, "mean_absolute_difference_as_percent_of_the_mean_size": 21.1, "mean_absolute_difference_in_changes_between_members_as_percent_of_their_mean_size": 45.0}, "ωB97M-V against r²SCAN+rVV10": {"on_each_member's_sign": {"agree": 2, "disagree": 0}, "on_each_pair's_order": {"agree": 1, "disagree": 0}, "mean_difference": -0.06, "mean_absolute_difference_as_percent_of_the_mean_size": 6.2, "mean_absolute_difference_in_changes_between_members_as_percent_of_their_mean_size": 20.0}, "RPBE against r²SCAN+rVV10": {"on_each_member's_sign": {"agree": 0, "disagree": 2}, "on_each_pair's_order": {"agree": 0, "disagree": 1}, "mean_difference": 1.74, "mean_absolute_difference_as_percent_of_the_mean_size": 179.4, "mean_absolute_difference_in_changes_between_members_as_percent_of_their_mean_size": 280.0}}}, {"quantity": "the reaction energy, in eV", "methods_and_checks": ["Plane-wave PAW DFT on slabs in the DFT code, with no zero-point terms. A learned potential proposed the structures, r²SCAN+rVV10 converged them, and any other method is a single point on those. This sort of step missed our check against measurements. Against 4 measured apparent activation energies, of silanes with silica's OH and of water with Al–CH₃, with zero-point terms added, r²SCAN+rVV10 was off by 0.27 eV on average (31% of their mean size), and too low in 2. On the same structures the error was 0.26 eV (30%) in HSE06-D3(BJ), 0.28 eV (33%) in rev-vdW-DF2, 0.48 eV (56%) in RPBE. Of 5 differences over 0.3 eV between those cases, r²SCAN+rVV10 had the right sign in 3, and was off by 0.45 eV (55%) on average. One reference was measured in supercritical CO₂, and one is our slope through two measured rates. No barrier of a metal precursor, or on a nitride, was checked. As a rough test of energies, one molecule's ligand exchanges in r²SCAN+rVV10 released this share of a whole cycle's measured heat, which includes the film's condensation: 72% for Al₂O₃. RPBE has no dispersion term, so can put a state that dispersion binds, as it does a large adsorbed molecule, far too high. The methods' agreement is therefore also counted without it."], "members": [{"member": "NMe₂", "note": "Its own record lists a doubt. In RPBE another of its products lies lower.", "r²SCAN+rVV10": -0.36, "HSE06-D3(BJ)": -0.5, "rev-vdW-DF2": -0.2, "RPBE": 0.72, "ωB97M-V": -0.46}, {"member": "OiPr", "r²SCAN+rVV10": -0.07, "HSE06-D3(BJ)": -0.28, "rev-vdW-DF2": 0.01, "RPBE": 0.89, "ωB97M-V": -0.16}], "agreement": {"margin": 0.03, "all methods but RPBE": {"on_each_member's_sign": {"agree": 1, "disagree": 0, "too_close_to_tell": 1}, "on_each_pair's_order": {"agree": 1, "disagree": 0}}, "all methods": {"on_each_member's_sign": {"agree": 0, "disagree": 2}, "on_each_pair's_order": {"agree": 1, "disagree": 0}}, "HSE06-D3(BJ) against r²SCAN+rVV10": {"on_each_member's_sign": {"agree": 2, "disagree": 0}, "on_each_pair's_order": {"agree": 1, "disagree": 0}, "mean_difference": -0.175, "mean_absolute_difference_as_percent_of_the_mean_size": 81.4, "mean_absolute_difference_in_changes_between_members_as_percent_of_their_mean_size": 24.1}, "rev-vdW-DF2 against r²SCAN+rVV10": {"on_each_member's_sign": {"agree": 1, "disagree": 0, "too_close_to_tell": 1}, "on_each_pair's_order": {"agree": 1, "disagree": 0}, "mean_difference": 0.12, "mean_absolute_difference_as_percent_of_the_mean_size": 55.8, "mean_absolute_difference_in_changes_between_members_as_percent_of_their_mean_size": 27.6}, "ωB97M-V against r²SCAN+rVV10": {"on_each_member's_sign": {"agree": 2, "disagree": 0}, "on_each_pair's_order": {"agree": 1, "disagree": 0}, "mean_difference": -0.095, "mean_absolute_difference_as_percent_of_the_mean_size": 44.2, "mean_absolute_difference_in_changes_between_members_as_percent_of_their_mean_size": 3.4}, "RPBE against r²SCAN+rVV10": {"on_each_member's_sign": {"agree": 0, "disagree": 2}, "on_each_pair's_order": {"agree": 1, "disagree": 0}, "mean_difference": 1.02, "mean_absolute_difference_as_percent_of_the_mean_size": 474.4, "mean_absolute_difference_in_changes_between_members_as_percent_of_their_mean_size": 41.4}}}]}